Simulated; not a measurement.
{"formula": "AmIrIn", "space_group": "P-62m", "property": "magnetic ground state among collinear orders", "method": {"name": "r²SCAN", "program": "dft", "known_error": "On compounds of Ce, Yb and the actinides in our tests, it told rightly whether a magnet has a net moment or is an antiferromagnet in 29 of 41, and gave moments to 30 of 43 that have no magnetic order."}, "notes": ["The moments are spins alone, and a site's is that within a sphere whose radius is about 0.4 of its atom's shortest bond.", "A label such as Ir1 counts that element's sites, in the structure's order.", "The values with spin–orbit coupling rest on a further run, with no atom moved and the spins started along c. All the others leave it out.", "Nearly all the compounds of Am from which the hull is built are copies of like elements' compounds, so a missing competing phase is likelier than usual.", "A partly filled 5f shell has several states in r²SCAN, and a calculation can end in one that is up to 0.1 eV per atom above the lowest, with another gap and another ranking of the magnetic orders. In our tests, r²SCAN's volumes for metals with moments on americium ran from 4 to 15% too large. In our tests against measurement, r²SCAN bound trivalent americium too weakly, by about 0.8 eV for each Am atom, and tetravalent by 0.4. So it can make americium divalent where it really isn't.", "The moments on americium are the spins alone, without the orbital moment. In trivalent americium, the usual kind, the orbital moment cancels the spin, so americium may really have no moment.", "DFT can miss strong correlation in the 5f bands of americium, so the real states at the Fermi level may be quite different.", "r²SCAN can give a metal moments that are too large, or that the real one lacks, and can choose the wrong order."], "caution": "Some of these results are doubtful; see the notes after them.", "structure": {"cell": {"a": 7.424, "c": 4.133}, "sites": [["Am", "3f", 0.4132, 0, 0], ["Ir", "1a", 0, 0, 0], ["Ir", "2d", "1/3", "2/3", 0.5], ["In", "3g", 0.7492, 0, 0.5]], "relaxed_in": "r²SCAN", "starting_structure": "a calculated one, made by putting other elements into a structure from the Materials Project or the Crystallography Open Database, with its cell estimated from like compounds, by learned potentials and a fit to DFT's volumes"}, "values": {"magnetic_order": "antiferromagnetic", "kind_of_order_is_decided_in_this_method": false, "net_moment_μB_per_formula_unit": 0.0, "site_moments_μB": {"Am": [6.24, -6.24], "Ir1": [0.08, -0.08]}, "with_spin_orbit": {"sizes_of_spin_moments_μB": {"Am": 5.97}}, "without_it_on_the_same_k_points": {"sizes_of_spin_moments_μB": {"Am": 6.24}}, "list_of_orders": [{"order": "parallel spins", "energy_meV_per_magnetic_atom": 0}, {"order": "the ground state's order (spins opposed in 2/3 of the Am–Am pairs at 3.88 Å, all at 4.13 Å and none at 5.31 Å)", "energy_meV_per_magnetic_atom": 3.3}, {"order": "spins opposed in 2/3 of the Am–Am pairs at 3.88 Å, all at 4.13 Å and 2/3 at 5.31 Å", "energy_meV_per_magnetic_atom": 6.6}, {"order": "spins opposed in 1/3 of the Am–Am pairs at 3.88 Å, none at 4.13 Å and 2/3 at 5.31 Å", "energy_meV_per_magnetic_atom": 20}]}, "ground_state": {"method": "r²SCAN", "program": "dft", "energy_above_hull_meV_per_atom": 0}, "notes_on_the_results": {"notes": ["By their coarse meshes of k-points, the list's energies can be several meV off.", "The magnetic order is undecided, since the lowest states are too close to rank with confidence. One of them has a net moment of 6.6 μB per formula unit, and the values are for another. Spins are opposed in 2/3 of the Am–Am pairs at 3.88 Å and in all at 4.13 Å.", "This is the lowest state found from nine collinear starts. The list's distances and energies, per Am, are from rougher runs with fewer k-points, on the structure relaxed from parallel spins. With the full k-points, and relaxed only where that promised a gain, this state lies 1.6 meV per Am below parallel spins. Relaxing this order promised next to no gain, so its structure is the one to which the parallel start relaxed. The list leaves out further states, from +22 up.", "Spin–orbit coupling takes the ground state's density of states at the Fermi level from 0.79 to 1.05 per eV per atom. So large a change may come from a sharp peak, and is then unreliable."]}}